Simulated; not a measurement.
{"molecule": "GeH3Et", "what": "The cross section and rate for the ionisation of ethylgermane by electrons, with its polarisability, in the gas", "formula": "C2H8Ge", "ligands": {"Et": "ethyl"}, "about": "Each species is calculated as one molecule in vacuum, in its lowest form found. Molecules are chosen to fill series, and some have never been made.", "series": ["The ions of MH3Et, in the gas", "The ions of GeEtX3, in the gas", "The ions of GeH3X, in the gas", "The ions of GeHₙEt, in the gas", "The ions of GeH₄₋ₙEtₙ, in the gas"], "method": {"structure": "The lowest form found of the neutral, a singlet, from starts that the learned potential OrbMol-v2 proposed. It was relaxed in ωB97X-D3(BJ), in PySCF.", "cross_section": "The binary-encounter-Bethe (BEB) model of Kim and Rudd (Phys. Rev. A 50, 3954), a formula with no fitted constant, on the binding and kinetic energies of Hartree–Fock orbitals from PySCF 2.15.1. Those are in def2-TZVP. The level with the largest share (98%) of the orbital that ωB97X-D3(BJ)'s ion lacks is moved to ωB97M-V's vertical ionisation energy, as is any that lies above that, and the others keep Hartree–Fock's energies, which are often too deep. The rates depend strongly on those levels, so they're rougher than the peak. It's the total over all the ions that a collision gives, but leaves out excitation followed by autoionisation. Orbitals of like energies are listed together. Atoms beyond Ne have that basis uncontracted, and SBKJC core potentials, after Huo and Kim (Chem. Phys. Lett. 319, 576). Ionisation from those cores is left out.", "on_G₀W₀'s_levels": "The same sum, on ωB97X-D3(BJ)'s orbitals in that basis, with their binding energies from PySCF's G₀W₀ (density-fitted, by analytic continuation), and with no level moved. Each estimates a band of the photoelectron spectrum, without spin–orbit coupling, though beyond about 20 eV a real band often breaks up into satellites. Levels that DFT puts deeper than 40 eV only keep DFT's energies, and are marked so. A level's make-up is Löwdin's, in the free atoms' orbitals.", "dipole_and_polarisability": "ωB97M-V without its VV10 term, in PySCF, with all electrons in x2c-TZVPPall and diffuse functions. The polarisability is the electronic part alone, from the dipole in small static fields."}, "checks_against_measurements": ["On 13 measured peak cross sections of main-group molecules (etchants, CO2 and halides of Si, Ga, Ge and Sn), BEB on Hartree–Fock's levels is off by a mean of 1.54 Å² (20.6%), and it misses the limits that were set beforehand (20% in values, 50% in their differences, and 85% of those with the right sign). Its mean signed error is -9.8%, and its largest is 3.71 Å². Its differences between related molecules are 38% off, and 10 of the 11 that are clearly not zero have the right sign. On those 13, BEB on G₀W₀'s levels is off by 22.7%, and misses the limits too. On 7 more (alcohols, oxides of nitrogen and C2H2), which are too few to judge, the two are off by 12.5% and 20.6%, or 16.1% and 19.5% with a rough value for SiMe4.", "The rates, and the cross sections away from the peak, aren't checked.", "On 240 measured photoelectron bands up to 20 eV, of 50 small closed-shell molecules with no metal (matched in order), G₀W₀ is off by a mean of 0.24 eV (1.6%) and at most 1.0 eV, which passes the limit of 3% that was set beforehand. On 58 measured first bands of closed shells, many with heavy atoms, G₀W₀ is off by a mean of 0.15 eV (1.3%) and at most 0.5 eV, which passes the limit of 3% that was set beforehand. Radicals' aren't checked.", "On 16 measured polarisabilities (of hydrides, halides, three metallocenes and OsO4), ωB97M-V is off by a mean of 0.31 Å³ (3.6%), which passes the limit of 6% that was set beforehand, as do its trends. It had no case like this one, so this counts as unchecked."], "vertical_ionisation_energy_eV": {"ωB97M-V": 10.51, "PBE0-D3(BJ)": 10.36, "r²SCAN-D4": 10.25, "B2GP-PLYP-D3(BJ)": 10.52, "CCSD(T)": 10.64}, "Hartree–Fock_orbitals_[binding_eV,kinetic_eV,electrons]": [[11.2, 25.3, 2, "moved to the ionisation energy"], [12.4, 15.7, 4], [13.6, 26.7, 2], [14.2, 30.0, 2], [15.7, 24.5, 2], [16.6, 23.6, 2], [19.4, 13.3, 2], [23.1, 31.0, 2], [27.9, 33.6, 2], [305.3, 435.9, 4]], "BEB_cross_section_Å²": {"12 eV": 0.202, "15 eV": 1.32, "20 eV": 3.74, "30 eV": 7.19, "50 eV": 9.73, "70 eV": 10.1, "100 eV": 9.59, "200 eV": 7.34, "500 eV": 4.18, "1000 eV": 2.5}, "its_peak": {"eV": 68, "Å²": 10.1}, "BEB_rate_coefficient_for_Maxwellian_electrons_m³_per_s": {"kT = 2 eV": {"value": 1.9e-16, "with_the_methods'_highest_and_lowest_ionisation_energies": [1.8e-16, 2e-16]}, "kT = 3 eV": {"value": 1.8e-15, "with_the_methods'_highest_and_lowest_ionisation_energies": [1.7e-15, 1.9e-15]}, "kT = 5 eV": {"value": 1.3e-14, "with_the_methods'_highest_and_lowest_ionisation_energies": [1.3e-14, 1.3e-14]}, "kT = 10 eV": {"value": 7.1e-14, "with_the_methods'_highest_and_lowest_ionisation_energies": [7e-14, 7.2e-14]}}, "on_G₀W₀'s_levels": {"G₀W₀_levels_[binding_eV,kinetic_eV,electrons,make-up]": [[10.8, 25.9, 2, "51% C 2p, 24% H 1s"], [12.0, 16.6, 4, "58% H 1s, 32% Ge 4p"], [13.0, 26.5, 2, "47% C 2p, 45% H 1s"], [13.4, 30.1, 2, "69% C 2p, 23% H 1s"], [14.8, 24.8, 2, "59% C 2p, 31% H 1s"], [15.6, 23.8, 2, "63% C 2p, 30% H 1s"], [18.0, 15.0, 2, "38% H 1s, 37% Ge 4s"], [20.7, 30.5, 2, "35% C 2s, 34% H 1s"], [24.4, 34.2, 2, "59% C 2s, 28% H 1s"], [279.4, 435.5, 4, "99% C 1s", "DFT's"]], "BEB_cross_section_Å²": {"12 eV": 0.16, "15 eV": 1.52, "20 eV": 4.21, "30 eV": 7.93, "50 eV": 10.5, "70 eV": 10.8, "100 eV": 10.3, "200 eV": 7.81, "500 eV": 4.43, "1000 eV": 2.64}, "its_peak": {"eV": 66, "Å²": 10.9}, "BEB_rate_coefficient_for_Maxwellian_electrons_m³_per_s": {"kT = 2 eV": 2.1e-16, "kT = 3 eV": 2e-15, "kT = 5 eV": 1.4e-14, "kT = 10 eV": 7.8e-14}, "agreement": "Its first level, at 10.78 eV, is 3% above ωB97M-V's vertical ionisation energy. Its peak is 8% above that on Hartree–Fock's levels, and its rate at kT = 3 eV is 12% above theirs."}, "in_ωB97M-V": {"dipole_moment_D": 0.83, "mean_polarisability_Å³": 8.84}, "atoms_in_ωB97X-D3(BJ)_Å": "Ge 0.000 0.000 0.000; H 1.157 0.878 0.506; H -0.520 0.599 -1.318; H 0.538 -1.412 -0.279; C -1.988 1.361 1.617; C -1.437 -0.036 1.326; H -1.207 2.023 2.003; H -2.392 1.824 0.713; H -2.791 1.329 2.359; H -2.228 -0.693 0.954; H -1.048 -0.496 2.238", "run_times": ["ωB97X-D3(BJ) relaxations of a neutral species, with its vibrations, and its single points in four functionals and with spin–orbit coupling, and its ions at that structure, its Hartree–Fock orbitals and its dipole in small fields, in PySCF (11 atoms): 419 s on 4 vCPUs (AMD EPYC).", "ωB97X-D3(BJ) single points of a neutral and its cation, with the neutral's Hartree–Fock orbitals and G0W0 levels, in PySCF (11 atoms): 35 s on 4 vCPUs (Intel Xeon)."]}